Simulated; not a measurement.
{"formula": "SrLa8Ir5", "space_group": "C2/m", "property": "relaxed structure and formation energy", "method": {"name": "r²SCAN", "program": "our DFT code", "known_error": "On alloys and other crystals with few anions or none in our tests, it missed measured formation enthalpies by 0.05 eV per atom and volumes by 1.5% on average. Its competing phases and elements may have used any of our builds. Put on one zero, their energies agreed within 0.13 meV per atom in nine of ten, but about one magnetic run in fifty ended in another state."}, "notes": ["A learned potential took the relaxation's first steps, and DFT finished it. No distortion of lower symmetry was looked for, except any that an order of spins or orbitals brings, so the crystal may be unstable against one.", "The values with spin–orbit coupling rest on a further run, with no atom moved. All the others leave it out. In our tests on six compounds, our DFT code and VASP differed by 0.01 eV per atom on average in the coupling's effect on the formation energy.", "The hull is built from a list of measured and predicted phases of these elements, in the same method. Most of those were relaxed by a learned potential and then loosely by DFT, which in a few left the potential's cell as it was.", "In our tests the cohesive energies of 22 transition metals missed by 0.4 eV per atom on average, and a compound carries its elements' errors in proportion.", "The states at the Fermi level are averaged over about 0.1 eV.", "A label such as La1 counts that element's sites, in the structure's order.", "The formation energy is relative to fcc Sr (ferromagnetic in r²SCAN, unlike the real metal; the moments lower that metal by about 8 meV per Sr atom), double hcp La and fcc Ir.", "Our list of phases has no other structure of this formula, so none was compared."], "structure": {"cell": {"a": 21.924, "b": 4.277, "c": 10.386, "beta": 103.77}, "sites": [["Sr", "2a", 0, 0, 0], ["La", "4i", 0.0727, 0, 0.6536], ["La", "4i", 0.2569, 0, 0.338], ["La", "4i", 0.3214, 0, 0.0135], ["La", "4i", 0.403, 0, 0.6408], ["Ir", "2d", 0, 0.5, 0.5], ["Ir", "4i", 0.1665, 0, 0.5073], ["Ir", "4i", 0.2027, 0, 0.8205]], "relaxed_in": "r²SCAN", "before_relaxation": {"source": "a calculated one from the Alexandria database", "space_group": "C2/m", "cell": {"a": 21.961, "b": 4.288, "c": 10.305, "beta": 103.65}, "sites": [["Sr", "2a", 0, 0, 0], ["La", "4i", 0.0722, 0, 0.6545], ["La", "4i", 0.258, 0, 0.3392], ["La", "4i", 0.3218, 0, 0.0108], ["La", "4i", 0.4036, 0, 0.6456], ["Ir", "2d", 0, 0.5, 0.5], ["Ir", "4i", 0.1655, 0, 0.5039], ["Ir", "4i", 0.2018, 0, 0.8218]]}}, "values": {"formation_energy_eV_per_atom": -0.667, "energy_above_hull_meV_per_atom": 15, "cohesive_energy_eV_per_atom": 5.59, "band_gap_eV": 0.0, "states_at_fermi_level_per_eV_per_atom": 0.75, "unenhanced_sommerfeld_coefficient_mJ_per_K2_per_mol_of_atoms": 1.76, "density_g_per_cm3": 7.58, "volume_Å3_per_atom": 33.78, "magnetic_order": "none", "formation_energy_with_spin_orbit_eV_per_atom": -0.633, "band_gap_with_spin_orbit_eV": 0.0, "states_at_fermi_level_with_spin_orbit_per_eV_per_atom": 0.74, "dimensions_of_bonding": 3, "is_polar": false, "nearest_neighbours_Å": {"La–Ir": 2.83, "Sr–La": 4.27}, "neighbours": {"Sr": "10 La (2 at 4.27, 4 at 4.39 and 4 at 4.49 Å) and 2 Sr at 4.28 Å [cuboctahedron]", "La1": "4 Ir (1 at 2.83, 2 at 2.91 and 1 at 2.96 Å), 11 La at 3.87 to 4.29 Å and 1 Sr at 4.27 Å", "La2": "5 Ir (3 at 2.95 and 2 at 2.96 Å) and 6 La at 3.92 to 4.16 Å", "La3": "3 Ir (2 at 2.87 and 1 at 2.88 Å), 3 La (2 at 3.74 and 1 at 3.95 Å) and 2 Sr at 4.49 Å [6 more La at 4.23 to 4.28 Å]", "La4": "3 Ir at 2.85 Å, 9 La at 3.87 to 4.28 Å and 2 Sr at 4.39 Å", "Ir1": "6 La (2 at 2.85 and 4 at 2.91 Å) [octahedron, angles 84 to 96°]", "Ir2 and Ir3": "6 La at 2.83 to 2.96 Å and 1 Ir at 3.16 Å"}, "lowest_mixture_of_other_formulas": [{"formula": "La5Ir3", "space_group": "P4/ncc", "share_of_atoms": 0.889, "formation_energy_eV_per_atom": -0.729, "structure_is_from": "the Materials Project"}, {"formula": "Sr6Ir", "space_group": "Pnma", "share_of_atoms": 0.083, "formation_energy_eV_per_atom": -0.158, "structure_is_from": "Alexandria"}, {"formula": "La4Ir3", "space_group": "I-43d", "share_of_atoms": 0.028, "formation_energy_eV_per_atom": -0.76, "structure_is_by_analogy": true}], "energy_above_that_mixture_meV_per_atom": 15}, "notes_on_the_results": {"notes": ["The relaxed crystal is itself among the listed phases, one from Alexandria.", "No lower state came from starting with parallel spins."]}, "run_times": {"relaxation_and_ground_state": ["The learned potential PET-MAD, first guess at the structure, which DFT may not use (14 atoms): 9 s on 4 vCPUs (AMD EPYC).", "Our DFT code, r²SCAN single point, 4 runs (14 atoms): from 20 s (96 k-points, light settings) to 1.9 min (96 k-points, spin-polarised, light settings) on 4 vCPUs, summing to 4.3 min.", "Our DFT code, r²SCAN single point (14 atoms, 96 k-points, spin-polarised, light settings): 26 s on 16 vCPUs (AMD EPYC).", "Our DFT code, r²SCAN relaxation (14 atoms, 96 k-points, 7 steps): 43 s on 16 vCPUs (Intel Xeon).", "Our DFT code, r²SCAN single point with band energies (14 atoms, 108 k-points, bands at 156 k-points): 56 s on 4 vCPUs (AMD EPYC 9R45).", "Our DFT code, r²SCAN single point with density of states (14 atoms, 60 k-points, 480-point k-mesh for the density of states): 59 s on 4 vCPUs (AMD EPYC 9R45).", "Our DFT code, r²SCAN+SOC single point with density of states (14 atoms, 60 k-points, 480-point k-mesh for the density of states): 2.1 min on 16 vCPUs (Intel Xeon).", "Together these used 77 vCPU-minutes."]}}